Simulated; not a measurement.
{"formula": "La2YCu", "space_group": "P4mm", "property": "magnetic moments under pressure", "method": {"name": "r²SCAN, from cells of slightly less and more volume with the shape and atoms relaxed, at 0 K", "program": "dft", "known_error": "In our tests of r²SCAN on three strongly magnetic metals, the net moment's fall with pressure was within 12% of the measured one in two of them, but three times too small in YFe₂, and in 29 crystals whose d ln m/d ln V was 1 or more, another meta-GGA found no magnetic order in half, and typically differed by a factor of two in the rest."}, "caution": "The crystal's structure or ground state is in some doubt; see the notes after the results.", "values": {"log_moment_slope_with_log_volume": 0.88, "hydrostatic_bulk_modulus_GPa": 39.1}, "structure": {"cell": {"a": 3.627, "c": 8.912}, "sites": [["La", "1a", 0, 0, 0], ["La", "1b", 0.5, 0.5, 0.312], ["Y", "1a", 0, 0, 0.6104], ["Cu", "1b", 0.5, 0.5, 0.782]], "relaxed_in": "r²SCAN", "starting_structure": "a calculated one from the Alexandria database"}, "ground_state": {"method": "r²SCAN", "program": "dft", "energy_above_hull_meV_per_atom": 55, "magnetic_order": "antiferromagnetic"}, "notes_on_the_results": {"notes": ["With 2% less and more volume (steps of 0.02 in ln V), and the shape and atoms relaxed, in the same magnetic order, the pressure changes by +0.81 and −0.76 GPa, which is a bulk modulus of 39.1 GPa. Each 1% of volume changes a by 0.32% and c by 0.35%.", "The integral of the spin density's size, which is 0.52 μB per atom, changes by −1.90% when squeezed and by +1.61% when stretched, so d ln m/d ln V is 0.88.", "The remaining notes are on the crystal's structure and ground state.", "Only some starts reach its moments, and DFT often gives such a metal moments that the real one lacks, so this one's may not be real.", "Against the structure on which the magnetic orders were first compared, the lowest one's relaxation strains the crystal by up to 2.6% and shifts atoms by up to 0.08 Å."]}, "run_times": {"this_property": ["r²SCAN relaxation in a fixed cell, 5 runs (8 atoms, 392 k-points, spin-polarised): from 38 s to 63 s (both of those: 3 steps) on 16 vCPUs, summing to 4.2 min."]}}